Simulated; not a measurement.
{"formula": "GeS2", "space_group": "I-42d", "property": "electric field gradients and quadrupole couplings", "method": {"name": "r²SCAN", "program": "dft", "known_error": "In our tests on 74 crystals, 83 quadrupole couplings of various elements lay typically 10% from the measured ones, and within 25% four times in five, though small ones can be far off."}, "notes": ["The gradients are for atoms at rest. Vzz is the tensor's principal value of largest size. A coupling is the size of eQVzz/h, for the isotope's tabulated quadrupole moment Q (Stone, IAEA, INDC(NDS)-0833, 2021).", "The remaining notes are on the crystal's structure and ground state.", "The measured crystal that matches it was made under high pressure, and may be only metastable at normal pressure.", "A real form can lie above another if it is made at high pressure or temperature. DFT can also misrank two forms, as r²SCAN puts rutile above anatase, and hcp Co above bcc.", "The gap in r²SCAN is typically 20 to 30% too narrow, by our tests."], "caution": "The crystal's structure or ground state is in some doubt; see the notes after the results.", "structure": {"cell": {"a": 5.676, "c": 9.021}, "sites": [["Ge", "4a", 0, 0, 0], ["S", "8d", 0.2282, 0.25, 0.125]], "relaxed_in": "r²SCAN", "starting_structure": "a measured one from the Crystallography Open Database"}, "values": {"sites": {"Ge": {"Vzz_1e21_V_per_m2": 1.79, "asymmetry": 0.0, "isotope": "73Ge", "quadrupole_coupling_size_MHz": 8.49, "highest_NQR_line_MHz": 1.41}, "S": {"Vzz_1e21_V_per_m2": -18.1, "asymmetry": 0.65, "Vzz_axis": "at 89° to its shortest bond (to Ge)", "isotope": "33S", "quadrupole_coupling_size_MHz": 30.3, "highest_NQR_line_MHz": 16.2}}}, "ground_state": {"method": "r²SCAN", "program": "dft", "energy_above_hull_meV_per_atom": 7, "magnetic_order": "none"}, "notes_on_the_results": {"notes": ["By Löwdin's projections, S's p orbital along the axis of Vzz holds 1.80 electrons, and the two across it 1.34 each on average. These counts move charge from anions to cations, so they compare only between sites with like neighbours, and to about 0.03 electron. They can explain a change of tens of percent in a gradient, but no smaller one.", "The remaining notes are on the crystal's structure and ground state.", "Its volume ends 6% larger than in the measured structure from which it began, which is beyond the usual error.", "The crystal lies 7 meV per atom above another structure of this formula, a measured one (COD 2106673) in space group P2_1/c, whose strongest bonds, judged by their lengths, form layers."]}, "run_times": {"this_property": ["r²SCAN single point with electric field gradients (6 atoms, 245 k-points): 3 s on 4 vCPUs (AMD EPYC).", "r²SCAN single point (6 atoms, 245 k-points): 6 s on 4 vCPUs (AMD EPYC).", "Together these used 36 vCPU-seconds."]}}